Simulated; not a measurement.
{"formula": "Li2SrTiO4", "space_group": "P3_121", "property": "spin–orbit splittings at the band edges", "method": {"name": "r²SCAN with spin–orbit coupling", "program": "dft", "known_error": "In our tests on 11 semiconductors with no atom heavier than tellurium, r²SCAN's split-off energies were typically 5% under the measured ones (in Carrier and Wei, arXiv:cond-mat/0403409), while its gaps are usually too narrow, and its spin splittings have had only one test against measurement (Sakano et al., arXiv:1205.3005)."}, "notes": ["The bands, and so the gap, were made self-consistent with spin–orbit coupling, with no atom moved.", "The remaining notes are on the crystal's structure and ground state.", "In a wide-gap oxide of Ti, V, Nb, Ta, Mo or W, the gap in r²SCAN is typically 0 to 15% below the measured edge of absorption, by our tests."], "values": {"r²SCAN_gap_without_the_coupling_eV": 4.87, "r²SCAN_gap_with_the_coupling_eV": 4.87, "valence_top_at": "M", "conduction_bottom_at": "Γ", "valence_spin_splitting_meV": 0, "valence_spin_splitting_coefficient_α_eV_Å": "under 0.05", "conduction_spin_splitting_meV": 0, "conduction_spin_splitting_coefficient_α_eV_Å": "under 0.05"}, "structure": {"cell": {"a": 5.163, "c": 12.777}, "sites": [["Li", "6c", 0.0694, 0.4165, 0.4209], ["Sr", "3a", 0.4171, 0, "1/3"], ["Ti", "3b", 0.282, 0, "5/6"], ["O", "6c", 0.0462, 0.5108, 0.0527], ["O", "6c", 0.0925, 0.762, 0.4991]], "relaxed_in": "r²SCAN", "starting_structure": "a guess, made by putting other elements into another crystal's structure, and relaxing or resizing it with learned potentials"}, "ground_state": {"method": "r²SCAN", "program": "dft", "energy_above_hull_meV_per_atom": 0, "magnetic_order": "none"}, "notes_on_the_results": {"notes": ["Without the coupling, neither edge is a threefold level that lies clear of the other bands, so no split-off energy is given.", "Spins at the valence edge: the band's two branches lie within 1 meV of each other. Near M they have no splitting that is linear in k, or one with a coefficient under 0.05 eV Å. The fit gives about 0.014, which is too small to be resolved here.", "Spins at the conduction edge: the band's two branches lie within 1 meV of each other. Near Γ they have no splitting that is linear in k, or one with a coefficient under 0.05 eV Å."]}, "run_times": {"this_property": ["r²SCAN+SOC single point with band energies (24 atoms, 50 k-points, with a search for the band edges over many further k-points): 40 s on 16 vCPUs (AMD EPYC)."]}}